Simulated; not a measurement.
{"formula": "Rb3YU2Te6", "space_group": "C2/m", "property": "magnetic ordering temperature, exchange couplings and magnons", "method": {"name": "r²SCAN linear response, with a classical Monte Carlo", "program": "The DFT code and UppASD 6.0.2", "known_error": "Our tests had too few crystals with such spins to give its error."}, "notes": ["These values belong to the calculated collinear order, which may well not be the real one, and another order would have others.", "The spins are turned slightly, with all the electrons free to relax, and the energy is mapped on E = −Σ J e·e over pairs of unit vectors, so a positive J favours parallel spins.", "The response is on a k-mesh of 192 points, with 132 empty bands and a smearing of 0.1 eV.", "The Curie–Weiss temperature is much rougher than an ordering temperature, and can have the wrong sign where couplings compete.", "With the same couplings, quantum spins S would have mean-field and Curie–Weiss temperatures (S + 1)/S times as large as these classical ones.", "The remaining notes are on the crystal's structure and ground state.", "A partly filled 5f shell has several states in r²SCAN, and a calculation can end in one that is up to 0.1 eV per atom above the lowest, with another gap and another ranking of the magnetic orders.", "The ground state's moments on uranium are the spins alone, without the orbital moments that spin–orbit coupling brings. The real moments on uranium, and their order, may be quite different, or they may vanish.", "The ground state's two gaps alone don't show whether spin–orbit coupling has inverted the bands.", "With spin–orbit coupling a gap in r²SCAN+rVV10 is usually too narrow, unless the bands are inverted, so it needn't be nearer the real one than the gap without.", "r²SCAN+rVV10 can choose the wrong magnetic order, or give one to a crystal that really has none."], "caution": "Some of these results are doubtful; see the notes after them.", "values": {"curie_temperature_K": null}, "structure": {"cell": {"a": 7.936, "b": 13.744, "c": 8.845, "beta": 107.41}, "sites": [["Rb", "2a", 0, 0, 0], ["Rb", "4g", 0, 0.3312, 0], ["Y", "2d", 0, 0.5, 0.5], ["U", "4h", 0, 0.1664, 0.5], ["Te", "4i", 0.2429, 0, 0.7065], ["Te", "8j", 0.2315, 0.3369, 0.7056]], "relaxed_in": "r²SCAN+rVV10", "starting_structure": "a calculated one from the Alexandria database"}, "ground_state": {"method": "r²SCAN+rVV10", "program": "dft", "energy_above_hull_meV_per_atom": 1, "magnetic_order": "ferromagnetic", "kind_of_order_is_decided_in_this_method": false}, "notes_on_the_results": {"notes": ["Because of the f moments of U, none of the figures below is given as a value.", "In this calculation it is an insulator, with a gap of 0.39 eV. That is judged on a k-mesh, between whose points so narrow a gap may close. Its spins are U 3.00 μB, with what they induce around them. Spin–orbit coupling is left out, and the functional describes the f moments of U badly, so what follows may be far from the truth.", "The chief couplings in meV, each with the first atom's number of such neighbours: U–U +2.30 (3 at 4.58 Å), +0.07 (6 at 7.94 Å), +0.16 (3 at 9.16 Å).", "All of one atom's couplings add up to: U +7.78 meV. The model fades them out between 7 and 14 Å, and each sum is of the faded ones, though the chief couplings are given whole.", "In the model this order is stable against every small turn, so no spiral, canting or other order lies lower.", "In a classical Monte Carlo (UppASD) it orders at 15 K, against 30 K in mean field. In one direction its order has next to no stiffness, since its layers or chains are hardly coupled or since couplings cancel, and a lone layer or chain of such spins never quite orders. So the Monte Carlo's figure is only an estimate: the temperature at which the order spreads across the finite sample that was simulated, or across one of its layers. Whether and where the real crystal orders would depend on its anisotropy and on quantum fluctuations, which are left out. The Curie–Weiss temperature is +30 K for these classical spins.", "Magnons, by UppASD's linear spin-wave theory without anisotropy: their band is 9.8 meV wide, and the stiffness D of ħω = Dq² is 13 meV Å², the geometric mean of three principal values that run from 1.7 to 35. That is an exchange stiffness A of 0.07 pJ/m.", "In our tests this response put near neighbours' couplings up to about 4 meV too far in favour of the order that it started from. With couplings as weak as these, that can decide whether the order is stable, and raise its temperature and its magnons' energies and speeds.", "The remaining notes are on the crystal's structure and ground state.", "The magnetic order is undecided, since the lowest states are too close to rank with confidence.", "The gap depends on the order: in r²SCAN+rVV10 and on the same k-points, another state, with opposed spins and no net moment, has a gap that is 0.09 eV wider.", "The magnetic order is in doubt, since the runs that ranked the orders may have filled the orbitals differently.", "In r²SCAN+rVV10, a gap as narrow as this crystal's is often half the real one, or less."]}, "run_times": {"this_property": ["r²SCAN single point (12 atoms, 32 k-points, spin-polarised, light settings): 96 s on 4 vCPUs (Intel Xeon).", "r²SCAN single point with exchange couplings (12 atoms, 192 k-points, spin-polarised): 18 min on 32 vCPUs (Intel Xeon).", "UppASD, classical Heisenberg Monte Carlo temperature scan with the model's ground state and spin waves (2 spins and 52 couplings per cell, supercells of some thousands of spins): 23 s on 16 vCPUs (AMD EPYC).", "Together these used 9.7 vCPU-hours."]}}